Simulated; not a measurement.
{"formula": "TaTeO5", "space_group": "P1", "property": "Bader charges", "method": {"name": "r²SCAN, with Bader's analysis of the density", "program": "our DFT code", "known_error": "In our tests on over 100 crystals, our DFT code's and VASP's mean charges of an element differed by 0.01 e in the median, and by about 0.3 e at most, in perchlorates, where our DFT code's match a calculation with all the electrons."}, "notes": ["Sites are numbered by element in the order of the structure's list, and are given only where an element's atoms differ by 0.05 e or more.", "A Bader charge is not an oxidation state: in a salt it's usually smaller, and in an alloy it also counts how the atoms share the space.", "Our own script averages the atoms' charges, and gives any maximum of the density on a bond between two like atoms of a non-metal or metalloid to those atoms.", "The values leave out spin–orbit coupling.", "The remaining notes are on the crystal's structure and ground state.", "The gap in r²SCAN is typically 20 to 30% too narrow, by our tests."], "structure": {"cell": {"a": 4.83, "b": 5.51, "c": 7.335, "alpha": 69.7, "beta": 73.77, "gamma": 76.38}, "sites": [["Ta", "1a", 0, 0, 0], ["Ta", "1a", 0.0314, 1.002, 0.5026], ["Te", "1a", 0.4866, 0.5218, 0.7205], ["Te", "1a", 0.5301, 0.506, 0.2197], ["O", "1a", 0.1669, 0.6626, 0.1496], ["O", "1a", 0.1944, 0.8272, 0.7694], ["O", "1a", 0.206, 0.2958, 0.8259], ["O", "1a", 0.3372, 0.2081, 0.3904], ["O", "1a", 0.3469, 0.6736, 0.4727], ["O", "1a", 0.6279, 0.3913, 0.9635], ["O", "1a", 0.6537, 0.8955, 0.0303], ["O", "1a", 0.7609, 0.7517, 0.6135], ["O", "1a", 0.7664, 0.2618, 0.6134], ["O", "1a", 0.9585, 0.0853, 0.2426]], "relaxed_in": "r²SCAN", "starting_structure": "a calculated one from the Alexandria database"}, "values": {"mean_charges_e": {"Ta": 3.03, "Te": 3.05, "O": -1.22}, "charges_of_unlike_sites_e": {"Ta1": 3.0, "Ta2": 3.06, "Te1": 3.53, "Te2": 2.57, "O1": -1.21, "O2": -1.27, "O3": -1.22, "O4": -1.21, "O5": -1.23, "O6": -1.23, "O7": -1.14, "O8": -1.21, "O9": -1.23, "O10": -1.2}, "mean_basin_volumes_Å3": {"Ta": 9.4, "Te": 11.3, "O": 13.2}}, "ground_state": {"method": "r²SCAN", "program": "our DFT code", "energy_above_hull_meV_per_atom": 64, "magnetic_order": "none"}, "run_times": {"this_property": ["Our DFT code, r²SCAN single point with Bader charges (14 atoms, 240 k-points): 17 s on 16 vCPUs (AMD EPYC)."]}}